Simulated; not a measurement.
{"formula": "CuN3", "space_group": "I4_1/amd", "property": "pair of antisites", "of": {"defect": "Cu and N on each other's sites", "charge": 0}, "method": {"name": "r²SCAN+rVV10 supercell, relaxed in a fixed cell", "program": "dft", "known_error": "It wasn't checked against measurement; in our tests larger cells changed it by up to 0.52 eV, and may change it by more where the two atoms aren't neighbours or leave their sites."}, "notes": ["Those differ slightly, which adds to the error of any difference between the runs, and can by itself fail a check.", "Only the neutral defect was calculated, though in a crystal with a gap a charged one may cost less.", "An element's sites are numbered in the order in which the structure lists them.", "The remaining notes are on the crystal's structure and ground state.", "r²SCAN makes azides too stable beside N₂. So an azide can seem stable though the real one would release energy by giving off N₂."], "caution": "The crystal's structure or ground state is in some doubt; see the notes after the results.", "structure": {"origin_choice": 2, "cell": {"a": 7.915, "c": 5.811}, "sites": [["Cu", "8c", 0, 0, 0], ["N", "8d", 0, 0, 0.5], ["N", "16h", 0, 0.0653, 0.6824]], "relaxed_in": "r²SCAN+rVV10", "starting_structure": "a calculated one from the Materials Project"}, "values": {"energy_to_exchange_two_nearby_atoms_eV": null}, "ground_state": {"method": "r²SCAN+rVV10", "program": "dft", "energy_above_hull_meV_per_atom": 598, "magnetic_order": "none"}, "notes_on_the_results": {"notes": ["Its energy isn't settled. Of the 37 atoms over 5.2 Å away, it moves 5 by more than the 0.5 Å that is allowed. The largest such move is Cu's 0.72 Å, so the supercell may be too small for it, or the crystal unstable. The crystal itself has a lower form, into which the defect lets it relax. With both atoms back on their own sites, the supercell of 96 atoms relaxes to 46 meV per atom under the crystal, or 4.45 eV in all. There N has moved furthest, by 0.45 Å, and to within 0.1 Å the space group is I-42d. In a supercell of 96 atoms that repeats every 10.4 Å, the calculation gave 0.97 eV for the exchange of Cu–N1 (2.91 Å). The swap is set against the supercell relaxed without it, which lies 4.45 eV under the undistorted crystal. The cell's net moment changed by 2.00 μB. A lone swap's energy in this crystal may be very different, so nothing here counts as a value. A learned potential (PET-OMat) finds the crystal itself ready to distort, as DFT does, so DFT started from the undistorted crystal. Other minima weren't looked for, and one may be lower.", "The remaining notes are on the crystal's structure and ground state.", "The crystal's relaxation began in space group I4_1/a with 16 atoms in the primitive cell, and ended within 0.03 Å of the higher symmetry of space group I4_1/amd.", "The crystal's strongest bonds, judged by their lengths, formed chains before its relaxation, and now form a three-dimensional network.", "At its size, the gap in r²SCAN+rVV10 is typically 20 to 40% too narrow, by our tests, and can be under half the real one."]}, "run_times": {"this_property": ["The learned potential PET-OMat, relaxations of a supercell with an antisite pair (96 atoms, 3 defect positions): 2.7 min on 16 vCPUs (AMD EPYC).", "r²SCAN+rVV10 relaxation in a fixed cell, 7 runs (96 atoms, 8 k-points): from 76 s (9 steps) to 3.7 min (32 steps) on 16 vCPUs (AMD EPYC), summing to 18 min.", "r²SCAN+rVV10 single point, 8 runs (96 atoms): from 47 s (16 k-points) to 1.9 min (16 k-points, spin-polarised) on 16 vCPUs (AMD EPYC), summing to 9.3 min.", "r²SCAN+rVV10 single point, 2 runs (16 atoms): 11 s (48 k-points) and 12 s (96 k-points) on 4 vCPUs (Intel Xeon Platinum 8375C).", "r²SCAN+rVV10 single point (96 atoms, 8 k-points, spin-polarised): 4.7 min on 16 vCPUs (AMD EPYC).", "Together these used 9.2 vCPU-hours.", "Its runs, timed or not, include those on the perfect crystal."]}}